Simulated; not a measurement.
{"formula": "Ce2TiTaN5", "space_group": "Cmc2_1", "property": "band gap", "method": {"name": "HSE06, without phonons or spin–orbit coupling", "program": "dft", "known_error": "In our tests HSE06 left no gap in two magnets that are measured to have one of about 1 eV or more."}, "notes": ["The calculation keeps the crystal's symmetry, so it could miss a gap that needs orbitals or charges to order, or atoms to pair.", "The remaining notes are on the crystal's structure and ground state.", "r²SCAN leaves the 4f electron of trivalent Ce at the Fermi level, which can make an insulator a metal. A partly filled 4f shell has several states in r²SCAN, and a calculation can end in one that is up to 0.1 eV per atom above the lowest.", "r²SCAN can give a metal moments that are too large, or that the real one lacks, and can choose the wrong order."], "caution": "Some of these results are doubtful; see the notes after them.", "structure": {"cell": {"a": 3.315, "b": 13.317, "c": 10.511}, "sites": [["Ce", "4a", 0, 0.1082, 0], ["Ce", "4a", 0, 0.1418, 0.4065], ["Ti", "4a", 0, 0.4778, 0.2278], ["Ta", "4a", 0, 0.2191, 0.6862], ["N", "4a", 0, 0.0574, 0.6448], ["N", "4a", 0, 0.2779, 0.0479], ["N", "4a", 0, 0.3096, 0.31], ["N", "4a", 0, 0.3698, 0.691], ["N", "4a", 0, 0.4944, 0.9048]], "relaxed_in": "r²SCAN", "starting_structure": "a calculated one from the Alexandria database"}, "values": {"band_gap_eV": 0.0, "sizes_of_the_largest_moments_within_atomic_spheres_μB": {"Ce": 0.88}}, "ground_state": {"method": "r²SCAN", "program": "dft", "energy_above_hull_meV_per_atom": 47, "band_gap_eV": 0.0, "band_gap_with_spin_orbit_eV": 0.0, "magnetic_order": "ferromagnetic", "kind_of_order_is_decided_in_this_method": false}, "notes_on_the_results": {"notes": ["It isn't counted as a half-metal in HSE06: the majority spin has a gap of 0.55 eV, but the Fermi level lies at or beyond its lower edge.", "HSE06's run for the gap ends with other moments than the ground state's: the net moment per formula unit goes from 1.49 to 1.99 μB.", "The remaining notes are on the crystal's structure and ground state.", "The magnetic order is undecided, since the lowest states are too close to rank with confidence."]}, "run_times": {"this_property": ["HSE06 single point with band energies (18 atoms, 80 k-points, bands at 7 k-points, spin-polarised): 89 min on 16 vCPUs (Intel Xeon).", "PBEsol+U single point, 2 runs (18 atoms, 12 k-points, spin-polarised): 47 s to 6.7 min each on 4 vCPUs (Intel Xeon).", "PBEsol+U search for the lowest filling of the orbitals (18 atoms, 12 k-points, spin-polarised, light settings): 6.8 min on 4 vCPUs (Intel Xeon).", "HSE06 single point with band energies, with its SCF unconverged, 2 runs (18 atoms, 80 k-points, bands at 7 k-points, spin-polarised): 2.6 to 14 min each on 16 vCPUs.", "Together these used 29 vCPU-hours."]}}